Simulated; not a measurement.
{"material": "Mo₃Si on Ga₂AsP(110)", "family": "semiconductors under one contact", "design": {"semiconductor": "Ga2AsP", "face": "(110)", "contact": "Mo3Si"}, "name": "Mo₃Si on Ga₂AsP(110)", "semiconductor": "Ga2AsP", "semiconductor_face": "(110)", "contact": "Mo3Si", "contact_structure": "A15", "contact_space_group": "Pm-3n", "spin": "none, so any magnetic order is left out", "terminating_element": null, "segregated_element": null, "method": "Periodic cells of alternating semiconductor and contact, each with two interfaces and its own orientation of the contact, which takes the strain. The learned potential PET-MAD chose each cell's endings and arrangement. Our DFT code then relaxed all but the semiconductor's middle in r²SCAN (PAW, 480 eV). A barrier joins r²SCAN's Fermi level to the bulk's HSE06 band edges through the electrostatic potential in that middle, with spin–orbit coupling in the valence edge. It and the interface energy are means of the cell's two interfaces. The interface energy is against the bulk semiconductor and the strained contact, whose strain energy is the learned potential's, at the chemical potentials given, which are in the middle of any range that is left free, and against the pure element for any added atoms. That with no reservoir has each cell at the potentials that favour it least, of those that the two crystals allow with the difference between the two mixed elements held as given. A relaxation has settled once its forces are under 0.12 eV/Å and the next step promises under 0.03 eV, or once they are under 0.35 eV/Å and two steps have gained under 0.03 eV.", "check_against_measurements": {"summary": "The calculated electron barriers were compared with 84 published values, for cleanly laid metals and a few silicides on 16 semiconductors, and their difference between two semiconductors under one contact was 0.42 eV off (root mean square), or 0.38 eV without two partly finished cases. Diamond, SiC, GaN and ZnO were then set aside, as their barriers had been 0.6 to 1.2 eV off in separate checks of changing the contact, and on the other eleven it was 0.30 eV off, against 0.58 eV for predicting none, with barriers that were 0.16 eV too low on average, and nearly 0.4 eV on ZnS, ZnTe and CdTe. The difference between two contacts on one III–V crystal was worse than predicting none, and so was that between two nitrides or other such compounds on Si or Ge. On Ge, counting a later comparison, six of the seven contacts that were calculated under 0.35 eV measure 0.49 to 0.60. The ordered alloys, InAs, GaSb, AlSb, AlP, BP, BAs, BeTe, CdSe, the polar faces of CdS, compound contacts on any of these but Si and Ge, hole barriers, interface energies and the effect of changing the face are unchecked.", "properties": {"electron barrier": {"bar": "missed, with an error in a change of 0.42 eV, against a bar of 0.40 and 1.50 for predicting no change, once two partly finished cases are counted", "least_change_taken_as_resolved": "0.45 eV"}}, "failed": {"a barrier's change between two contacts on one III–V crystal": "an error in a change of 0.22 eV, against a bar of 0.40 and 0.17 for predicting no change", "a barrier's change between two nitrides or other such compounds on Si or Ge": "an error in a change of 0.36 eV, against a bar of 0.40 and 0.26 for predicting no change"}}, "notes": ["with one cell, the barrier is that of the arrangement found, and another search could give a different one", "arsenic's chemical potential is against its layers as r²SCAN relaxed them, which lie much further apart than in grey arsenic", "every interface is clean and at 0 K; the search lets the outer 3 to 4 Å of each crystal mix, which for a reactive metal can take up most or all of the contact, as that may be only 11 Å thick", "the search is short and can miss the lowest arrangement, and the barriers have no image lowering or band bending", "the k-mesh is shifted to leave out the zone's centre, so states at a band's very edge aren't sampled; a negative barrier means that the Fermi level lies in the band, and its size is rough", "VASP supplied the band edges' small steps from the k-mesh to the true extrema, and the spin–orbit shift", "the two mixed elements' chemical potentials differ as the energies of formation of GaAs and GaP do, or as nearly as the contact allows", "Ga₂AsP is an ordered crystal, which stands for the alloy with equal parts"], "caution": "Some of these results are doubtful; see the notes after them.", "electron_barrier_eV": 0.84, "hole_barrier_eV": 0.97, "hse06_band_gap_eV": 1.81, "interface_energy_J_per_m2": 1.44, "interface_energy_with_no_reservoir_J_per_m2": 1.66, "values_are": "means over the cells", "cells_without_a_result": 0, "barrier_standard_error_eV": 0.14, "barrier_standard_error_is": "from the 0.14 eV by which such a contact's cells usually scatter", "chemical_potentials_against_the_elements_eV": {"Ga": -0.44, "As": -0.44, "P": -0.59, "Mo": -0.22, "Si": -0.66}, "cells": [{"contact_face": "(110)", "contact_strains_percent": [-1.4, -1.4], "area_angstrom2": 65.6, "formula": "As21Ga42Mo48P25Si16", "electron_barrier_eV": 0.84, "hole_barrier_eV": 0.97, "interface_energy_J_per_m2": 1.44, "rough_electron_barriers_at_the_semiconductors_upper_and_lower_faces_from_the_field_in_its_middle_eV": [0.77, 0.91], "k_mesh": [4, 4, 1], "largest_force_eV_per_angstrom": 0.091, "relaxation_settled": true, "thickest_mixed_layer_angstrom": 0.3, "contact_atoms": 64, "contact_atoms_over_3.6_angstrom_from_the_semiconductors": 41, "structure_from_the_learned_potential": {"lattice_angstrom": [[3.93, 5.561, 0.0], [-7.861, 5.561, 0.0], [3.813, -1.592, 42.824]], "species": ["Mo", "Mo", "Mo", "Mo", "Si", "Si", "Si", "Si", "Mo", "Mo", "Mo", "Mo", "P", "Mo", "Mo", "Ga", "P", "P", "P", "Ga", "Ga", "Ga", "As", "Ga", "As", "As", "Ga", "P", "P", "P", "Ga", "Ga", "Ga", "Ga", "Ga", "Ga", "As", "As", "As", "Ga", "P", "Ga", "P", "Ga", "P", "As", "Ga", "As", "Ga", "As", "Ga", "Ga", "P", "Ga", "P", "Ga", "P", "As", "Ga", "As", "Ga", "As", "Ga", "Ga", "P", "Ga", "P", "Ga", "P", "As", "Ga", "As", "Ga", "As", "Ga", "Ga", "P", "Ga", "P", "Ga", "P", "As", "As", "As", "Ga", "Ga", "Ga", "Ga", "P", "P", "Ga", "Ga", "P", "Ga", "Ga", "As", "Ga", "As", "As", "P", "P", "Mo", "Mo", "P", "Mo", "Mo", "Mo", "Mo", "Si", "Si", "Si", "Si", "Mo", "Mo", "Mo", "Mo", "Mo", "Mo", "Mo", "Mo", "Mo", "Mo", "Mo", "Mo", "Si", "Si", "Si", "Si", "Mo", "Mo", "Mo", "Mo", "Mo", "Mo", "Mo", "Mo", "Mo", "Mo", "Mo", "Mo", "Si", "Si", "Si", "Si", "Mo", "Mo", "Mo", "Mo", "Mo", "Mo", "Mo", "Mo"], "cartesian_positions_angstrom": [[-2.37, 7.179, -17.821], [-1.417, 4.304, -17.798], [-5.37, 7.098, -17.8], [1.572, 4.402, -17.791], [0.058, 6.52, -16.977], [-3.892, 5.08, -16.97], [0.1, 2.204, -16.968], [-3.884, 9.225, -16.94], [2.629, 5.884, -16.04], [-1.331, 8.622, -15.969], [-6.358, 5.638, -15.931], [-2.58, 2.936, -15.917], [0.166, 4.287, -15.731], [-1.904, 5.639, -15.413], [-3.965, 7.199, -15.343], [-4.096, 4.694, -14.254], [-2.009, 7.556, -13.9], [1.888, 7.122, -13.874], [-5.746, 6.874, -13.8], [-3.945, 11.136, -13.767], [-0.013, 5.77, -13.613], [-5.879, 8.264, -11.804], [-3.898, 4.189, -11.826], [-1.947, 2.75, -11.773], [0.029, 4.158, -11.787], [-3.935, 9.748, -11.769], [-1.925, 8.359, -11.68], [-5.9, 6.942, -9.832], [1.97, 6.952, -9.822], [-1.95, 6.932, -9.812], [-3.923, 5.623, -9.861], [-3.945, 11.175, -9.802], [0.024, 5.588, -9.807], [-5.89, 8.292, -7.857], [-1.965, 2.741, -7.859], [-1.954, 8.294, -7.853], [-3.927, 4.177, -7.888], [-3.924, 9.722, -7.858], [0.008, 4.163, -7.846], [-3.929, 5.603, -5.902], [-1.963, 6.948, -5.898], [0.0, 0.045, -5.893], [-5.894, 6.945, -5.9], [0.004, 5.609, -5.887], [1.966, 6.952, -5.902], [-3.93, 4.171, -3.931], [-1.965, 8.293, -3.931], [-3.93, 9.732, -3.931], [-5.896, 8.293, -3.931], [0.0, 4.171, -3.931], [-1.965, 2.732, -3.931], [-3.93, 5.61, -1.965], [-1.965, 6.951, -1.965], [0.0, 0.049, -1.965], [-5.896, 6.951, -1.965], [0.0, 5.61, -1.965], [1.965, 6.951, -1.965], [-3.93, 4.171, 0.0], [-1.965, 8.293, 0.0], [-3.93, 9.732, 0.0], [-5.896, 8.293, 0.0], [0.0, 4.171, 0.0], [-1.965, 2.732, 0.0], [-3.93, 5.61, 1.965], [-1.965, 6.951, 1.965], [0.0, 0.049, 1.965], [-5.896, 6.951, 1.965], [0.0, 5.61, 1.965], [1.965, 6.951, 1.965], [-3.93, 4.171, 3.931], [-1.965, 8.293, 3.931], [-3.93, 9.732, 3.931], [-5.896, 8.293, 3.931], [0.0, 4.171, 3.931], [-1.965, 2.732, 3.931], [-3.932, 5.587, 5.918], [-1.978, 6.951, 5.926], [0.002, 0.034, 5.903], [-5.892, 6.931, 5.866], [-0.014, 5.61, 5.883], [1.962, 6.931, 5.87], [-0.005, 4.159, 7.843], [-3.927, 9.747, 7.919], [-3.943, 4.14, 7.928], [-5.882, 8.308, 7.765], [-1.969, 2.727, 7.789], [-1.991, 8.269, 7.911], [-0.014, 5.626, 9.781], [-5.864, 6.908, 9.689], [1.94, 6.952, 9.736], [-3.948, 11.179, 9.916], [-3.907, 5.53, 9.946], [-1.989, 6.92, 9.91], [-5.832, 8.414, 11.403], [-2.018, 2.798, 11.61], [-0.055, 4.223, 11.8], [-1.983, 8.175, 11.942], [-3.791, 9.835, 12.009], [-4.027, 4.195, 12.104], [2.092, 6.574, 13.185], [-5.924, 7.021, 13.31], [1.977, 4.033, 13.769], [-0.029, 5.623, 13.936], [-2.244, 6.782, 13.99], [-3.645, 11.13, 14.336], [-4.472, 5.393, 14.45], [-3.284, 2.779, 14.476], [-0.619, 2.645, 14.569], [-2.04, 9.111, 15.435], [-2.002, 4.765, 15.465], [-5.885, 7.656, 15.534], [1.899, 6.171, 15.578], [-0.579, 6.99, 16.241], [-3.478, 6.899, 16.263], [-4.44, 9.725, 16.292], [0.422, 4.097, 16.319], [-3.992, 4.136, 17.145], [-0.032, 1.377, 17.174], [-5.939, 5.557, 17.168], [-2.029, 2.737, 17.176], [-2.508, 8.331, 18.027], [1.404, 5.524, 18.056], [-5.426, 8.336, 18.069], [-1.524, 5.543, 18.027], [-3.975, 10.417, 18.918], [-0.06, 7.624, 18.903], [-3.97, 6.241, 18.894], [-0.054, 3.449, 18.927], [-5.447, 4.159, 19.767], [-1.519, 1.371, 19.784], [-6.43, 6.927, 19.786], [-2.512, 4.154, 19.772], [-3.974, 8.325, 20.662], [-0.052, 5.543, 20.663], [-2.016, 6.936, 20.656], [1.918, 4.152, 20.663], [-4.472, 5.537, 21.545], [-0.541, 2.764, 21.54], [-7.412, 5.543, 21.548], [-3.49, 2.761, 21.536], [-5.936, 7.637, 22.401], [-2.012, 4.849, 22.404], [-2.016, 9.024, 22.415], [1.917, 6.241, 22.397], [-3.483, 6.927, 23.282], [0.45, 4.165, 23.29], [-4.468, 9.709, 23.291], [-0.553, 6.93, 23.282], [-5.93, 5.563, 24.168], [-2.021, 2.755, 24.14], [-3.982, 4.131, 24.14], [-0.042, 1.392, 24.126]]}, "structure_relaxed_in_r2scan": {"lattice_angstrom": [[3.93, 5.561, 0.0], [-7.861, 5.561, 0.0], [3.856, -1.556, 42.878]], "species": ["Mo", "Mo", "Mo", "Mo", "Si", "Si", "Si", "Si", "Mo", "Mo", "Mo", "Mo", "P", "Mo", "Mo", "Ga", "P", "P", "P", "Ga", "Ga", "Ga", "As", "Ga", "As", "As", "Ga", "P", "P", "P", "Ga", "Ga", "Ga", "Ga", "Ga", "Ga", "As", "As", "As", "Ga", "P", "Ga", "P", "Ga", "P", "As", "Ga", "As", "Ga", "As", "Ga", "Ga", "P", "Ga", "P", "Ga", "P", "As", "Ga", "As", "Ga", "As", "Ga", "Ga", "P", "Ga", "P", "Ga", "P", "As", "Ga", "As", "Ga", "As", "Ga", "Ga", "P", "Ga", "P", "Ga", "P", "As", "As", "As", "Ga", "Ga", "Ga", "Ga", "P", "P", "Ga", "Ga", "P", "Ga", "Ga", "As", "Ga", "As", "As", "P", "P", "Mo", "Mo", "P", "Mo", "Mo", "Mo", "Mo", "Si", "Si", "Si", "Si", "Mo", "Mo", "Mo", "Mo", "Mo", "Mo", "Mo", "Mo", "Mo", "Mo", "Mo", "Mo", "Si", "Si", "Si", "Si", "Mo", "Mo", "Mo", "Mo", "Mo", "Mo", "Mo", "Mo", "Mo", "Mo", "Mo", "Mo", "Si", "Si", "Si", "Si", "Mo", "Mo", "Mo", "Mo", "Mo", "Mo", "Mo", "Mo"], "cartesian_positions_angstrom": [[-2.359, 7.154, -17.83], [-1.418, 4.277, -17.791], [-5.386, 7.072, -17.769], [1.556, 4.376, -17.771], [0.042, 6.504, -16.987], [-3.886, 5.058, -16.988], [0.08, 2.2, -16.977], [-3.878, 9.208, -16.983], [2.562, 5.892, -16.051], [-1.362, 8.653, -15.994], [-6.347, 5.643, -15.924], [-2.597, 2.945, -15.922], [0.15, 4.259, -15.69], [-1.916, 5.681, -15.415], [-3.976, 7.181, -15.364], [-4.099, 4.658, -14.205], [-2.068, 7.632, -13.923], [1.868, 7.16, -13.867], [-5.711, 6.845, -13.766], [-3.989, 11.144, -13.791], [-0.051, 5.809, -13.615], [-5.882, 8.248, -11.808], [-3.898, 4.184, -11.79], [-1.94, 2.746, -11.753], [0.035, 4.169, -11.798], [-3.952, 9.76, -11.79], [-1.936, 8.364, -11.678], [-5.898, 6.949, -9.818], [1.972, 6.954, -9.806], [-1.958, 6.942, -9.799], [-3.926, 5.629, -9.843], [-3.942, 11.179, -9.814], [0.018, 5.597, -9.822], [-5.893, 8.294, -7.856], [-1.966, 2.742, -7.853], [-1.952, 8.294, -7.848], [-3.926, 4.183, -7.874], [-3.923, 9.729, -7.86], [0.005, 4.175, -7.854], [-3.928, 5.606, -5.9], [-1.962, 6.951, -5.888], [0.001, 0.046, -5.897], [-5.892, 6.951, -5.894], [0.002, 5.608, -5.892], [1.965, 6.953, -5.895], [-3.93, 4.171, -3.931], [-1.965, 8.293, -3.931], [-3.93, 9.732, -3.931], [-5.896, 8.293, -3.931], [0.0, 4.171, -3.931], [-1.965, 2.732, -3.931], [-3.93, 5.61, -1.965], [-1.965, 6.951, -1.965], [0.0, 0.049, -1.965], [-5.896, 6.951, -1.965], [0.0, 5.61, -1.965], [1.965, 6.951, -1.965], [-3.93, 4.171, 0.0], [-1.965, 8.293, 0.0], [-3.93, 9.732, 0.0], [-5.896, 8.293, 0.0], [0.0, 4.171, 0.0], [-1.965, 2.732, 0.0], [-3.93, 5.61, 1.965], [-1.965, 6.951, 1.965], [0.0, 0.049, 1.965], [-5.896, 6.951, 1.965], [0.0, 5.61, 1.965], [1.965, 6.951, 1.965], [-3.93, 4.171, 3.931], [-1.965, 8.293, 3.931], [-3.93, 9.732, 3.931], [-5.896, 8.293, 3.931], [0.0, 4.171, 3.931], [-1.965, 2.732, 3.931], [-3.946, 5.581, 5.928], [-1.991, 6.948, 5.915], [-0.012, 0.031, 5.912], [-5.903, 6.928, 5.852], [-0.023, 5.607, 5.889], [1.951, 6.932, 5.858], [-0.019, 4.16, 7.838], [-3.954, 9.751, 7.917], [-3.972, 4.135, 7.92], [-5.899, 8.295, 7.763], [-1.99, 2.732, 7.779], [-2.022, 8.26, 7.91], [-0.035, 5.631, 9.786], [-5.883, 6.913, 9.682], [1.91, 6.976, 9.722], [-3.979, 11.214, 9.907], [-3.937, 5.512, 9.956], [-2.021, 6.916, 9.895], [-5.886, 8.444, 11.4], [-2.018, 2.814, 11.615], [-0.072, 4.246, 11.788], [-2.055, 8.198, 11.922], [-3.854, 9.855, 11.962], [-4.053, 4.171, 12.121], [2.102, 6.6, 13.2], [-5.918, 7.093, 13.326], [2.042, 4.065, 13.854], [0.006, 5.599, 13.978], [-2.222, 6.826, 13.942], [-3.636, 11.133, 14.359], [-4.441, 5.434, 14.458], [-3.218, 2.778, 14.487], [-0.547, 2.639, 14.588], [-2.018, 9.117, 15.41], [-1.977, 4.786, 15.482], [-5.846, 7.668, 15.579], [1.917, 6.205, 15.632], [-0.542, 7.003, 16.247], [-3.432, 6.912, 16.25], [-4.414, 9.747, 16.292], [0.43, 4.115, 16.366], [-3.954, 4.158, 17.178], [0.002, 1.389, 17.214], [-5.913, 5.567, 17.174], [-1.988, 2.771, 17.239], [-2.468, 8.347, 18.049], [1.449, 5.539, 18.102], [-5.39, 8.358, 18.105], [-1.498, 5.565, 18.05], [-3.938, 10.434, 18.952], [-0.031, 7.644, 18.94], [-3.94, 6.258, 18.921], [-0.014, 3.468, 18.971], [-5.431, 4.171, 19.801], [-1.493, 1.391, 19.813], [-6.392, 6.947, 19.809], [-2.476, 4.183, 19.805], [-3.94, 8.343, 20.692], [-0.017, 5.56, 20.683], [-1.985, 6.955, 20.69], [1.952, 4.171, 20.708], [-4.429, 5.564, 21.571], [-0.504, 2.794, 21.572], [-7.386, 5.558, 21.59], [-3.472, 2.773, 21.578], [-5.9, 7.657, 22.43], [-1.982, 4.866, 22.441], [-1.988, 9.041, 22.453], [1.943, 6.262, 22.431], [-3.46, 6.955, 23.315], [0.475, 4.187, 23.32], [-4.439, 9.733, 23.334], [-0.526, 6.94, 23.312], [-5.903, 5.574, 24.196], [-1.986, 2.783, 24.175], [-3.952, 4.156, 24.175], [-0.01, 1.415, 24.15]]}}], "notes_on_the_results": {"notes": ["in cell 1 the two interfaces together are rich in the semiconductor's anions, as the search could choose among a face's endings and add atoms; a real contact with fewer to draw on could have another barrier", "the search could add or remove atoms at the chemical potentials given, as if from a reservoir, and the interface energy includes what that gained; had the two crystals been their only source, with pure elements left over or the alloy's proportions shifted, the same cells would give 1.66 J/m², or less if those elements reacted in turn"]}, "run_times": ["structure search with the learned potential PET-MAD (152 atoms): 1,084 s on 16 vCPUs (AMD EPYC).", "r²SCAN relaxation in our DFT code (152 atoms): 166 s on 16 vCPUs (AMD EPYC).", "r²SCAN single point in our DFT code (152 atoms): 1,171 s on 16 vCPUs (AMD EPYC)."]}